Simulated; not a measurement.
{"formula": "K2LiMnBr5", "space_group": "Cmc2_1", "property": "orbital make-up of the electronic states", "method": {"name": "r²SCAN+U+rVV10 (U = 1.7 eV on Mn), with Löwdin's projections of the states", "program": "our DFT code", "known_error": "In our tests on eleven compounds of Cr to Ni, VASP's U, which acts on other orbitals than our DFT code's, gave the d states 1 to 9 points more of the valence edge, in one made the lowest empty state another band's, and moved the d states' centre up by up to 0.4 eV and the anion's p down by up to 0.6 in the five where those were compared, while another choice of orbitals often changes a share by 10 to 60% of itself."}, "notes": ["Our DFT code projects the states on free atoms' orbitals, made orthogonal by Löwdin's method, and our own script averages over energy, so counts and shares are approximate.", "A shell's centre is the mean energy of the middle 80% of its filled states, over all its element's atoms, and its marks are the means around their 10% and 90% points. Its count includes its share of the bonds, so a formally empty shell has one too.", "Energies are from the valence-band top, and states are counted down to −12 eV, or −17 for K 3p and Br 4p. A shell may have gaps between its marks, so its centre is a mean and needn't be a level. Weight in a distant band can pull a mark far out, and the centre too.", "The U lowers the filled states of the shell that it acts on and raises the empty ones, so these figures depend on its size.", "The shares of the highest filled and the lowest empty state are means over any states that are degenerate with them. Those within 0.3 eV can differ, since a flatter band nearby can outweigh that state.", "The rest of the states lies in shells that aren't named, such as most elements' outer s, or in no orbital, as between the atoms. At the lowest empty state it is so large that the named shells are a poor description. Most metals' empty p shells aren't projected on, so their neighbours' counts and shares take in part of that weight.", "These states are calculated without spin–orbit coupling, which would split Br 4p.", "The remaining notes are on the crystal's structure and ground state.", "In our tests on five chlorides and bromides, the gap in r²SCAN with a U was up to 1.5 eV too narrow.", "r²SCAN+U+rVV10 can choose the wrong magnetic order, or give one to a crystal that really has none."], "structure": {"cell": {"a": 4.201, "b": 18.887, "c": 13.205}, "sites": [["K", "4a", 0, 0.124, 0], ["K", "4a", 0, 0.1347, 0.3696], ["Li", "4a", 0, 0.2269, 0.6471], ["Mn", "4a", 0, 0.4347, 0.2423], ["Br", "4a", 0, 0.0408, 0.6395], ["Br", "4a", 0, 0.297, 0.0337], ["Br", "4a", 0, 0.3111, 0.3131], ["Br", "4a", 0, 0.3564, 0.6821], ["Br", "4a", 0, 0.4998, 0.9067]], "relaxed_in": "r²SCAN+U+rVV10 (U = 1.7 eV on Mn)", "starting_structure": "a calculated one from the Alexandria database"}, "values": {"filled_shells": {"K 3p": {"electrons_per_atom": 6.0, "centre_eV": -11.78, "lower_mark_eV": -11.9, "upper_mark_eV": -11.6}, "Mn 3d": {"electrons_per_atom": 5.2, "centre_eV": -3.03, "lower_mark_eV": -3.8, "upper_mark_eV": -0.9}, "Br 4p": {"electrons_per_atom": 5.7, "centre_eV": -1.24, "lower_mark_eV": -2.9, "upper_mark_eV": -0.3}}, "shares_within_0.3_eV_of_the_valence_band_top_percent": {"Br 4p": 95, "Mn 3d": 4, "the rest": 1}, "shares_within_0.3_eV_of_the_conduction_band_bottom_percent": {"Mn 3d": 85, "Br 4p": 4, "the rest": 11}, "shares_of_the_highest_filled_state_percent": {"Br 4p": 99, "Mn 3d": 1, "the rest": 1}, "shares_of_the_lowest_empty_state_percent": {"Mn 3d": 51, "Br 4p": 5, "the rest": 43}}, "ground_state": {"method": "r²SCAN+U+rVV10", "program": "our DFT code", "energy_above_hull_meV_per_atom": 36, "magnetic_order": "antiferromagnetic"}, "notes_on_the_results": {"notes": ["The highest energy at which K 3p holds most of the states is −11.57 eV, and the next band begins 7.55 eV above that."]}, "run_times": {"this_property": ["Our DFT code, r²SCAN+U+rVV10 single point with density of states (36 atoms, 3×3×3 k-mesh, 210-point k-mesh for the density of states, spin-polarised): 4.0 min on 16 vCPUs (AMD EPYC)."]}}